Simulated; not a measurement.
{"film": "amorphous In–Ga oxide (In:Ga = 1:2)", "defect": "an added water molecule", "series": "Water molecules in amorphous In–Ga oxide (In:Ga = 1:2), from site to site", "method": "Plane-wave PAW DFT in our DFT code, at the one k-point (¼, ¼, ¼) and at the film's own fixed lattice. r²SCAN found the structures, with the middle of a smooth cutoff at 330 eV in the searches and then at 540 eV. HSE06, DD-PBE0 and HISS are single points at those structures, at 510 eV. DD-PBE0 has 1/ε∞ = 0.284 of exact exchange, by the film's calculated ε∞, and HISS is a double range-separated hybrid. An even number of electrons was relaxed without spin, and then tested for a lower magnetic state in r²SCAN, but not in the hybrids. \"HSE06, relaxed\" is no single point, but has each structure converged again in HSE06. At each charge DFT relaxed starting structures about the site. Where a first round of those gave a form of the wanted sort, with an even number of electrons, a learned potential proposed more. The lowest form of that sort was taken, which needn't be the lowest in the cell. Where hops were searched, it then settled, step by step, into any lower minimum that it reaches with its charge kept, either over less than 0.2 eV or, if that minimum is no hop away, by a way no higher than its lowest hop. The film wasn't annealed about it. Only the neutral molecule was searched, whole or split into two hydroxyls. For those, each H in turn was also tried on every O within 6 Å of the chosen one, so they needn't be neighbours. The first starts lay within about 3.5 Å of the chosen O, and were followed wherever they relaxed to. No dispersion correction was added, which would lower a molecule's energy in the film. Its turning and rattling are treated as harmonic vibrations, which is crude in a wide void. A formation energy counts from the free molecule at rest. The edges are from a 2×2×2 mesh through Γ. Electrons that spread over more than a quarter of the atoms are the band's, and give no value. Atoms' charges and spins, lengths and harmonic wavenumbers are r²SCAN's, the last with all but the defect's own atoms held. A free energy adds the ideal gases, those atoms' modes and an O₂'s spin states, less the chosen O's three modes for each O of the film that those atoms include or replace, and no other change in the film's vibrations or edges. To see whether the glass itself had relaxed, each of r²SCAN's forms was undone and relaxed, which can miss a gain. A form one hop away wasn't, and may include one. It's the end of a hop that was recorded, and others may end lower. In, Ga and Zn count as bonded to O, F or N within 2.65, 2.35 and 2.5 Å, and to Cl within 0.35 more. Two anions are bonded within 2.1 Å, or 2.3 with Cl. A metal's count of O leaves out an added O₂. Its bond to O is broken or made if it passes that length by 0.15 Å on both sides. Coordinates are in Å from the middle of the defect's anions, or from the O that has most of a lone hole, as are a form's distances to the chosen site and to other forms. The film's change leaves out any atom that is added or taken out, with its bonds.", "film's_making": "The film is modelled by 8 cubic, periodic and stoichiometric cells of 180 atoms, with no surface and no hydrogen of their own. A learned potential cooled each from a melt, at 10 K/ps from 1,900 to 700 K, at no pressure. r²SCAN relaxed the cells to zero pressure, though a cube keeps a shear stress of about 1 GPa, and aged them: it put a vacancy (neutral, and +2) or a proton at each O, or a hydride beside each metal atom, relaxed, undid that and relaxed again, and kept any form that was over 0.04 eV lower with no O–O or metal–metal bond. A wider search can still find lower ones. A sputtered or ALD film isn't made so, and its structure may differ.", "known_errors": "At 30 sites of ten such defects in three compositions, r²SCAN's search was repeated with up to twice the starts and other random shakes. Of their 55 forms, 51 kept their energy within 0.05 eV. The other four differed by 0.3 to 0.5 eV (20 to 35% of r²SCAN's mean gap), two each way, so a search can miss a lower form. In cells four times as large, relaxed again in r²SCAN at the lower cutoff and with no new search, 55 formation energies moved by 0.13 eV, and 39 levels by 0.12 (root mean squares; both about 9% of that gap). Those of charged added O, of two holes and of two trapped electrons moved by up to 0.5. At the same structures, 16 r²SCAN levels differed in VASP by 0.04 eV, and 47 formation energies by 0.08 (root mean squares; 3 and 6% of that gap).", "lab_check": "No energy or level of this defect in an amorphous film was compared with a measurement, so those and their trends with composition are unchecked. In crystals, the enthalpies of making Zn(OH)₂, GaOOH and In(OH)₃ from their metals' oxides and water vapour were compared with measured ones, at 298 K and with r²SCAN's harmonic modes. HSE06's were 20% off (0.14 eV for each H₂O; a root mean square), within our bar of 0.2 eV, DD-PBE0's 19%, HISS's 18% and r²SCAN's 6%. HSE06's changes between metals were off by 97% of the measured changes (0.2 eV), which misses our bar of 50%, mostly as it binds GaOOH's water too weakly. The other hybrids' were about as far off, and r²SCAN's by 25%.", "cell": {"atoms": "In24 Ga48 O108", "side_Å": 12.97, "film's_density_g/cm³": 5.82}, "site": "cell 3, site 79, an O that was chosen beside its cell's widest void", "cell's_gap_eV": {"r²SCAN": 1.88, "HSE06": 2.96, "DD-PBE0": 3.99, "HISS": 3.95, "HSE06, relaxed": 3.03}, "charges": [{"charge": "0", "starting_structures": "185", "it_is": "two hydroxyls", "its_anions": [{"atom": "O", "its_metals_(and_how_many_O_each_has)": "Ga at 1.97 Å (5 O), In at 2.20 Å (6 O), In at 2.64 Å (6 O)", "Bader_charge_e": -1.27}, {"atom": "O", "its_metals_(and_how_many_O_each_has)": "Ga at 1.90 Å (4 O), Ga at 1.97 Å (5 O)", "Bader_charge_e": -1.32}], "hydrogen": [{"nearest_O_Å": 0.979, "next_O_Å": 2.02, "between_those_O_Å": 2.89, "nearest_O's_metals": "Ga at 1.97 Å (5 O), In at 2.20 Å (6 O), In at 2.64 Å (6 O)", "other_H_Å": 2.73, "Bader_charge_e": 0.61}, {"nearest_O_Å": 1.018, "next_O_Å": 1.58, "between_those_O_Å": 2.59, "nearest_O's_metals": "Ga at 1.90 Å (4 O), Ga at 1.97 Å (5 O)", "other_H_Å": 2.73, "Bader_charge_e": 0.64}], "from_the_chosen_site_Å": 4.26, "film's_change": {"furthest_move": "O by 1.59 Å", "move_over_0.5_Å": "9 O, 2 In and 3 Ga", "bonds_broken": "3 In–O and 3 Ga–O", "bonds_made": "3 In–O and 5 Ga–O"}, "its_own_atoms'_wavenumbers_cm⁻¹": [3480, 2691, 1382, 1071, 925, 826, 558, 425, 406, 374, 301, 219], "formation_energy_eV": {"r²SCAN": -1.12, "HSE06": -0.8, "DD-PBE0": -0.85, "HISS": -0.89, "HSE06, relaxed": -0.79}, "to_add_for_a_free_energy_eV": {"against": "0.01 bar of H₂O"}, "lowest_form_of_the_other_sort": {"it_is": "a whole molecule", "its_anions": [{"atom": "O", "its_metals_(and_how_many_O_each_has)": "Ga at 2.15 Å (5 O)", "Bader_charge_e": -1.28}], "hydrogen": [{"nearest_O_Å": 1.007, "next_O_Å": 1.57, "between_those_O_Å": 2.55, "nearest_O's_metals": "Ga at 2.15 Å (5 O)", "other_H_Å": 1.598, "Bader_charge_e": 0.64}, {"nearest_O_Å": 0.969, "next_O_Å": 2.27, "between_those_O_Å": 2.95, "nearest_O's_metals": "Ga at 2.15 Å (5 O)", "other_H_Å": 1.598, "Bader_charge_e": 0.61}], "from_the_chosen_site_Å": 2.9, "film's_change": {"furthest_move": "O by 1.40 Å", "move_over_0.5_Å": "1 O", "bonds_broken": "1 In–O and 1 Ga–O", "bonds_made": "1 Ga–O"}, "its_own_atoms'_wavenumbers_cm⁻¹": [3678, 2874, 1634, 952, 687, 558, 366, 294, 186], "formation_energy_eV": {"r²SCAN": 0.21, "HSE06": 0.46, "DD-PBE0": 0.39, "HISS": 0.21, "HSE06, relaxed": 0.46}, "to_add_for_a_free_energy_eV": {"against": "0.01 bar of H₂O", "100 °C": 0.84}}}], "two_hydroxyls_over_the_whole_molecule_eV": {"r²SCAN": -1.33, "HSE06": -1.26, "DD-PBE0": -1.23, "HISS": -1.1, "HSE06, relaxed": -1.24}, "note_on_the_runs": "A run of rough relaxations has up to four, with the time of all and the steps of the longest.", "run_times": ["rough r²SCAN relaxations of a search, in our DFT code, 50 runs (180 to 183 atoms): 319 to 2,052 s each on 4 vCPUs (AMD EPYC, Intel Xeon).", "relaxations with a learned potential, and not DFT (183 atoms): 8 s on one shared H100.", "r²SCAN relaxation and single point, in our DFT code, 3 runs (180 to 183 atoms): 154 to 460 s each on 8 vCPUs (AMD EPYC, Intel Xeon).", "single points in HSE06, DD-PBE0, HISS, with the search for lower states, in our DFT code, 2 runs (183 atoms): 44 to 45 s each on one H100.", "HSE06 relaxation and single point, in our DFT code, 2 runs (183 atoms): 23 to 25 s each on one H100.", "r²SCAN force constants by finite differences, in our DFT code, 3 runs (180 to 183 atoms): 273 to 1,154 s each on 8 vCPUs (AMD EPYC, Intel Xeon).", "the molecule H₂O in each method, with its modes, in our DFT code (3 atoms): 233 s on 8 vCPUs (AMD EPYC).", "rough r²SCAN relaxations of a search, in our DFT code (180 atoms): 57 s on 8 vCPUs (AMD EPYC).", "single points in HSE06, DD-PBE0, HISS, with the search for lower states, in our DFT code (180 atoms): 37 s on one H200.", "HSE06 relaxation and single point, in our DFT code (180 atoms): 19 s on one H200.", "single points in r²SCAN, HSE06, DD-PBE0, HISS, with the search for lower states, in our DFT code (180 atoms): 122 s on one H200.", "single points in HSE06, with the search for lower states, in our DFT code (180 atoms): 35 s on one H200."]}